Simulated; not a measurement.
{"material": "amorphous La₀.₆Al₀.₄O₀.₉₁N₀.₃₉ on 4H-SiC", "family": "amorphous insulators on GaN and silicon carbide", "design": {"channel": "4H-SiC", "host": "La", "guest": "Al", "share": 0.4, "nitrogen": 0.3}, "what": "one periodic stack of amorphous La₀.₆Al₀.₄O₀.₉₁N₀.₃₉ and 4H-SiC(0001), with two interfaces", "formula": "Al18La27C120H24N21O48Si120", "method": "Quenched from the melt with the learned potential PET-MAD, and partly relaxed in r²SCAN with the channel's inner planes held. The barriers use this stack's line-up, HSE06 edges for the channel, and dielectric-dependent PBE0 edges for the vibrating glass. The channel is two mirrored halves, whose backs are capped with hydrogen and face each other across a gap.", "check_against_measurements": {"summary": "Barriers for holes were compared with 18 photoemission values from three groups, mostly of simple oxides on GaN. A change of insulator within one group's values was 0.63 eV off, against 1.03 eV for predicting no change, but among the metal oxides alone it was hardly better than predicting no change. Barriers for electrons failed the same check (1.6 eV off, no better than no change), and oxynitrides, the interface's own dipole and the other properties are unchecked.", "properties": {"barrier for holes": {"bar": "missed, with an error in a change of 0.63 eV, where 0.5 was allowed and predicting no change gives 1.03", "least_change_taken_as_resolved": "0.65 eV"}}, "failed": {"barrier for electrons": "an error in a change of 1.63 eV, against a bar of 0.50 and 1.60 for predicting no change"}}, "known_limit": "Against 12 measured cases on GaN and SiC, ten of this method's conduction edges were within about 0.8 eV, as often high as low. MgO's was about 3 eV too low, and that of an oxide of Al and Ti 1.5 eV too high. So a change in the barrier for electrons between insulators was no better than predicting none.", "caveats": ["By our own rule, a cell is partly crystallised if its cations' strongest Bragg peak is over half a perfect crystal's. Glassy ones have 0.15 to 0.4 of it, and some lie between.", "The hybrid's gaps of these glasses can miss those of real films by about 2 eV either way. Silica's is 9.9 eV against a measured 8.9 (Afanas'ev and Stesmans, 2000), and MgO's barriers on GaN are 2.3 eV for holes and 0.1 for electrons, against a measured 1.2 and 2.8 (Supardan and colleagues, 2019)."], "quench_ps": 13.8, "partly_crystallised": false, "strongest_bragg_peak_of_the_cations": 0.187, "barriers_ev": {"electrons": 0.433, "holes": 0.292}, "r2scan_gap_at_one_k_point_ev": 0.883, "largest_force_left_ev_angstrom": 0.171, "structure_from_learned_potential": {"lattice_angstrom": [[9.228, 5.328, 0.0], [-9.228, 5.328, 0.0], [0.0, 0.0, 47.428]], "sites_fractional": [["Si", 0.9995, 0.4989, 0.5757], ["Si", 0.1706, 0.8406, 0.5785], ["Si", 0.9964, 0.9973, 0.5812], ["Si", 0.1713, 0.3382, 0.579], ["Si", 0.3378, 0.6746, 0.58], ["Si", 0.331, 0.1711, 0.5794], ["Si", 0.5092, 0.5018, 0.5786], ["Si", 0.6659, 0.827, 0.5783], ["Si", 0.5037, 0.0016, 0.5763], ["Si", 0.6652, 0.3308, 0.5779], ["Si", 0.8376, 0.6682, 0.5769], ["Si", 0.8355, 0.1652, 0.5786], ["C", 0.168, 0.6692, 0.5652], ["C", 0.3368, 0.0058, 0.5649], ["C", 0.1643, 0.1672, 0.5657], ["C", 0.3384, 0.505, 0.5659], ["C", 0.5015, 0.8344, 0.5638], ["C", 0.4993, 0.3308, 0.5644], ["C", 0.6717, 0.6668, 0.5633], ["C", 0.8328, 0.9986, 0.5654], ["C", 0.6704, 0.1681, 0.5642], ["C", 0.8325, 0.4987, 0.5636], ["C", 0.0025, 0.836, 0.5649], ["C", 0.0028, 0.3327, 0.5644], ["Si", 0.1674, 0.6675, 0.5252], ["Si", 0.3337, 0.0014, 0.5251], ["Si", 0.1659, 0.1665, 0.5257], ["Si", 0.3349, 0.5012, 0.5257], ["Si", 0.5001, 0.833, 0.5248], ["Si", 0.4996, 0.3331, 0.525], ["Si", 0.667, 0.6663, 0.5246], ["Si", 0.8334, 0.9997, 0.5256], ["Si", 0.6675, 0.167, 0.5247], ["Si", 0.8327, 0.4997, 0.5244], ["Si", 0.0002, 0.8342, 0.5252], ["Si", 0.0007, 0.3326, 0.5248], ["C", 0.1667, 0.5, 0.5116], ["C", 0.3333, 0.8333, 0.5116], ["C", 0.1667, 1.0, 0.5116], ["C", 0.3333, 0.3333, 0.5116], ["C", 0.5, 0.6667, 0.5116], ["C", 0.5, 0.1667, 0.5116], ["C", 0.6667, 0.5, 0.5116], ["C", 0.8333, 0.8333, 0.5116], ["C", 0.6667, 1.0, 0.5116], ["C", 0.8333, 0.3333, 0.5116], ["C", 0.0, 0.6667, 0.5116], ["C", 0.0, 0.1667, 0.5116], ["Si", 0.1667, 0.5, 0.4716], ["Si", 0.3333, 0.8333, 0.4716], ["Si", 0.1667, 1.0, 0.4716], ["Si", 0.3333, 0.3333, 0.4716], ["Si", 0.5, 0.6667, 0.4716], ["Si", 0.5, 0.1667, 0.4716], ["Si", 0.6667, 0.5, 0.4716], ["Si", 0.8333, 0.8333, 0.4716], ["Si", 0.6667, 1.0, 0.4716], ["Si", 0.8333, 0.3333, 0.4716], ["Si", 0.0, 0.6667, 0.4716], ["Si", 0.0, 0.1667, 0.4716], ["C", 0.1667, 0.6667, 0.4583], ["C", 0.3333, 0.0, 0.4583], ["C", 0.1667, 0.1667, 0.4583], ["C", 0.3333, 0.5, 0.4583], ["C", 0.5, 0.8333, 0.4583], ["C", 0.5, 0.3333, 0.4583], ["C", 0.6667, 0.6667, 0.4583], ["C", 0.8333, 0.0, 0.4583], ["C", 0.6667, 0.1667, 0.4583], ["C", 0.8333, 0.5, 0.4583], ["C", 0.0, 0.8333, 0.4583], ["C", 0.0, 0.3333, 0.4583], ["Si", 0.1667, 0.6667, 0.4185], ["Si", 0.3333, 0.0, 0.4185], ["Si", 0.1667, 0.1667, 0.4185], ["Si", 0.3333, 0.5, 0.4185], ["Si", 0.5, 0.8333, 0.4185], ["Si", 0.5, 0.3333, 0.4185], ["Si", 0.6667, 0.6667, 0.4185], ["Si", 0.8333, 0.0, 0.4185], ["Si", 0.6667, 0.1667, 0.4185], ["Si", 0.8333, 0.5, 0.4185], ["Si", 0.0, 0.8333, 0.4185], ["Si", 0.0, 0.3333, 0.4185], ["C", 1.0, 0.5, 0.4054], ["C", 0.1667, 0.8333, 0.4054], ["C", 0.0, 0.0, 0.4054], ["C", 0.1667, 0.3333, 0.4054], ["C", 0.3333, 0.6667, 0.4054], ["C", 0.3333, 0.1667, 0.4054], ["C", 0.5, 0.5, 0.4054], ["C", 0.6667, 0.8333, 0.4054], ["C", 0.5, 1.0, 0.4054], ["C", 0.6667, 0.3333, 0.4054], ["C", 0.8333, 0.6667, 0.4054], ["C", 0.8333, 0.1667, 0.4054], ["Si", 1.0, 0.5, 0.3655], ["Si", 0.1667, 0.8333, 0.3655], ["Si", 0.0, 0.0, 0.3655], ["Si", 0.1667, 0.3333, 0.3655], ["Si", 0.3333, 0.6667, 0.3655], ["Si", 0.3333, 0.1667, 0.3655], ["Si", 0.5, 0.5, 0.3655], ["Si", 0.6667, 0.8333, 0.3655], ["Si", 0.5, 1.0, 0.3655], ["Si", 0.6667, 0.3333, 0.3655], ["Si", 0.8333, 0.6667, 0.3655], ["Si", 0.8333, 0.1667, 0.3655], ["C", 0.1667, 0.6667, 0.3522], ["C", 0.3333, 0.0, 0.3522], ["C", 0.1667, 0.1667, 0.3522], ["C", 0.3333, 0.5, 0.3522], ["C", 0.5, 0.8333, 0.3522], ["C", 0.5, 0.3333, 0.3522], ["C", 0.6667, 0.6667, 0.3522], ["C", 0.8333, 0.0, 0.3522], ["C", 0.6667, 0.1667, 0.3522], ["C", 0.8333, 0.5, 0.3522], ["C", 0.0, 0.8333, 0.3522], ["C", 0.0, 0.3333, 0.3522], ["H", 0.1667, 0.6667, 0.3296], ["H", 0.3333, 0.0, 0.3296], ["H", 0.1667, 0.1667, 0.3296], ["H", 0.3333, 0.5, 0.3296], ["H", 0.5, 0.8333, 0.3296], ["H", 0.5, 0.3333, 0.3296], ["H", 0.6667, 0.6667, 0.3296], ["H", 0.8333, 0.0, 0.3296], ["H", 0.6667, 0.1667, 0.3296], ["H", 0.8333, 0.5, 0.3296], ["H", 0.0, 0.8333, 0.3296], ["H", 0.0, 0.3333, 0.3296], ["Si", 0.9958, 0.5001, 0.0046], ["Si", 0.1641, 0.8348, 0.0002], ["Si", 0.9971, 0.0031, 0.9982], ["Si", 0.1658, 0.3369, 0.9994], ["Si", 0.3332, 0.6676, 0.0009], ["Si", 0.3306, 0.1645, 0.9959], ["Si", 0.4984, 0.4991, 0.9966], ["Si", 0.6652, 0.8349, 0.0014], ["Si", 0.4997, 0.0039, 0.0001], ["Si", 0.6655, 0.3359, 0.9997], ["Si", 0.8312, 0.6674, 0.9998], ["Si", 0.8283, 0.1696, 0.9984], ["C", 0.1665, 0.6686, 0.0135], ["C", 0.3312, 0.9996, 0.0128], ["C", 0.1653, 0.1683, 0.0119], ["C", 0.3334, 0.5013, 0.0132], ["C", 0.4985, 0.8353, 0.0136], ["C", 0.4971, 0.3336, 0.0117], ["C", 0.6646, 0.6665, 0.0128], ["C", 0.8315, 0.0035, 0.013], ["C", 0.6651, 0.1695, 0.0138], ["C", 0.8303, 0.5023, 0.0141], ["C", 0.9982, 0.8354, 0.0132], ["C", 0.997, 0.3325, 0.0135], ["Si", 0.1667, 0.667, 0.0536], ["Si", 0.333, 0.0007, 0.0526], ["Si", 0.1669, 0.167, 0.052], ["Si", 0.3339, 0.4997, 0.0527], ["Si", 0.4999, 0.8338, 0.0533], ["Si", 0.4987, 0.3331, 0.0519], ["Si", 0.6661, 0.6661, 0.0527], ["Si", 0.8334, 0.001, 0.0527], ["Si", 0.6663, 0.167, 0.053], ["Si", 0.8325, 0.5002, 0.0537], ["Si", 0.9998, 0.8344, 0.0528], ["Si", 0.9993, 0.3325, 0.0533], ["C", 0.1667, 0.5, 0.0662], ["C", 0.3333, 0.8333, 0.0662], ["C", 0.1667, 1.0, 0.0662], ["C", 0.3333, 0.3333, 0.0662], ["C", 0.5, 0.6667, 0.0662], ["C", 0.5, 0.1667, 0.0662], ["C", 0.6667, 0.5, 0.0662], ["C", 0.8333, 0.8333, 0.0662], ["C", 0.6667, 1.0, 0.0662], ["C", 0.8333, 0.3333, 0.0662], ["C", 0.0, 0.6667, 0.0662], ["C", 0.0, 0.1667, 0.0662], ["Si", 0.1667, 0.5, 0.1062], ["Si", 0.3333, 0.8333, 0.1062], ["Si", 0.1667, 1.0, 0.1062], ["Si", 0.3333, 0.3333, 0.1062], ["Si", 0.5, 0.6667, 0.1062], ["Si", 0.5, 0.1667, 0.1062], ["Si", 0.6667, 0.5, 0.1062], ["Si", 0.8333, 0.8333, 0.1062], ["Si", 0.6667, 1.0, 0.1062], ["Si", 0.8333, 0.3333, 0.1062], ["Si", 0.0, 0.6667, 0.1062], ["Si", 0.0, 0.1667, 0.1062], ["C", 0.1667, 0.6667, 0.1195], ["C", 0.3333, 0.0, 0.1195], ["C", 0.1667, 0.1667, 0.1195], ["C", 0.3333, 0.5, 0.1195], ["C", 0.5, 0.8333, 0.1195], ["C", 0.5, 0.3333, 0.1195], ["C", 0.6667, 0.6667, 0.1195], ["C", 0.8333, 0.0, 0.1195], ["C", 0.6667, 0.1667, 0.1195], ["C", 0.8333, 0.5, 0.1195], ["C", 0.0, 0.8333, 0.1195], ["C", 0.0, 0.3333, 0.1195], ["Si", 0.1667, 0.6667, 0.1593], ["Si", 0.3333, 0.0, 0.1593], ["Si", 0.1667, 0.1667, 0.1593], ["Si", 0.3333, 0.5, 0.1593], ["Si", 0.5, 0.8333, 0.1593], ["Si", 0.5, 0.3333, 0.1593], ["Si", 0.6667, 0.6667, 0.1593], ["Si", 0.8333, 0.0, 0.1593], ["Si", 0.6667, 0.1667, 0.1593], ["Si", 0.8333, 0.5, 0.1593], ["Si", 0.0, 0.8333, 0.1593], ["Si", 0.0, 0.3333, 0.1593], ["C", 1.0, 0.5, 0.1724], ["C", 0.1667, 0.8333, 0.1724], ["C", 0.0, 0.0, 0.1724], ["C", 0.1667, 0.3333, 0.1724], ["C", 0.3333, 0.6667, 0.1724], ["C", 0.3333, 0.1667, 0.1724], ["C", 0.5, 0.5, 0.1724], ["C", 0.6667, 0.8333, 0.1724], ["C", 0.5, 1.0, 0.1724], ["C", 0.6667, 0.3333, 0.1724], ["C", 0.8333, 0.6667, 0.1724], ["C", 0.8333, 0.1667, 0.1724], ["Si", 1.0, 0.5, 0.2124], ["Si", 0.1667, 0.8333, 0.2124], ["Si", 0.0, 0.0, 0.2124], ["Si", 0.1667, 0.3333, 0.2124], ["Si", 0.3333, 0.6667, 0.2124], ["Si", 0.3333, 0.1667, 0.2124], ["Si", 0.5, 0.5, 0.2124], ["Si", 0.6667, 0.8333, 0.2124], ["Si", 0.5, 1.0, 0.2124], ["Si", 0.6667, 0.3333, 0.2124], ["Si", 0.8333, 0.6667, 0.2124], ["Si", 0.8333, 0.1667, 0.2124], ["C", 0.1667, 0.6667, 0.2257], ["C", 0.3333, 0.0, 0.2257], ["C", 0.1667, 0.1667, 0.2257], ["C", 0.3333, 0.5, 0.2257], ["C", 0.5, 0.8333, 0.2257], ["C", 0.5, 0.3333, 0.2257], ["C", 0.6667, 0.6667, 0.2257], ["C", 0.8333, 0.0, 0.2257], ["C", 0.6667, 0.1667, 0.2257], ["C", 0.8333, 0.5, 0.2257], ["C", 0.0, 0.8333, 0.2257], ["C", 0.0, 0.3333, 0.2257], ["H", 0.1667, 0.6667, 0.2482], ["H", 0.3333, 0.0, 0.2482], ["H", 0.1667, 0.1667, 0.2482], ["H", 0.3333, 0.5, 0.2482], ["H", 0.5, 0.8333, 0.2482], ["H", 0.5, 0.3333, 0.2482], ["H", 0.6667, 0.6667, 0.2482], ["H", 0.8333, 0.0, 0.2482], ["H", 0.6667, 0.1667, 0.2482], ["H", 0.8333, 0.5, 0.2482], ["H", 0.0, 0.8333, 0.2482], ["H", 0.0, 0.3333, 0.2482], ["N", 0.8161, 0.1643, 0.9621], ["Al", 0.7737, 0.8812, 0.722], ["La", 0.8408, 0.8766, 0.7997], ["O", 0.1608, 0.3549, 0.9655], ["La", 0.6489, 0.0588, 0.7777], ["O", 0.9674, 0.5895, 0.7489], ["Al", 0.8167, 0.0005, 0.9506], ["N", 0.3718, 0.4094, 0.6937], ["O", 0.1834, 0.352, 0.6136], ["O", 0.025, 0.0122, 0.8378], ["N", 0.6932, 0.4459, 0.8637], ["O", 0.6654, 0.4418, 0.7125], ["O", 0.8548, 0.1187, 0.8582], ["Al", 0.6668, 0.5009, 0.624], ["La", 0.3415, 0.9936, 0.9283], ["O", 0.4752, 0.4445, 0.7564], ["N", 0.3462, 0.6949, 0.6159], ["N", 0.3244, 0.1519, 0.9606], ["Al", 0.6585, 0.1818, 0.9487], ["N", 0.6392, 0.6924, 0.7162], ["O", 0.9316, 0.522, 0.9044], ["La", 0.9142, 0.5095, 0.7021], ["N", 0.1018, 0.7761, 0.8579], ["Al", 0.4949, 0.6762, 0.9513], ["O", 0.2444, 0.5812, 0.6745], ["N", 0.0507, 0.3684, 0.7207], ["O", 0.8393, 0.1828, 0.6131], ["O", 0.0296, 0.433, 0.8407], ["La", 0.7994, 0.8185, 0.6501], ["La", 0.058, 0.2546, 0.825], ["O", 0.2966, 0.8768, 0.6681], ["O", 0.0102, 0.7428, 0.682], ["Al", 0.4799, 0.7585, 0.7975], ["O", 0.7277, 0.7461, 0.879], ["O", 0.5516, 0.877, 0.8709], ["O", 0.3866, 0.3418, 0.8174], ["O", 0.1813, 0.8569, 0.6122], ["La", 0.9013, 0.567, 0.8325], ["O", 0.2566, 0.9297, 0.7225], ["Al", 0.528, 0.8575, 0.6282], ["O", 0.5745, 0.717, 0.7728], ["N", 0.5934, 0.9071, 0.6645], ["Al", 0.1132, 0.9127, 0.8333], ["O", 0.8687, 0.3586, 0.6622], ["O", 0.5113, 0.018, 0.9657], ["O", 0.7798, 0.9672, 0.9147], ["O", 0.8916, 0.89, 0.7501], ["O", 0.2945, 0.0264, 0.8238], ["O", 0.6853, 0.3414, 0.9658], ["Al", 0.5819, 0.5317, 0.6935], ["La", 0.1149, 0.163, 0.6459], ["La", 0.5718, 0.5769, 0.8402], ["La", 0.2789, 0.559, 0.8778], ["La", 0.7571, 0.1252, 0.6859], ["N", 0.6446, 0.9106, 0.8142], ["La", 0.3648, 0.8694, 0.8399], ["O", 0.2542, 0.113, 0.8956], ["La", 0.2171, 0.9249, 0.7705], ["N", 0.6477, 0.8006, 0.6132], ["La", 0.0375, 0.1674, 0.744], ["O", 0.3382, 0.6741, 0.9661], ["O", 0.6556, 0.8358, 0.9659], ["O", 0.5143, 0.0007, 0.6109], ["Al", 0.0636, 0.7097, 0.8944], ["O", 0.8425, 0.6662, 0.9654], ["O", 0.9843, 0.4841, 0.6101], ["N", 0.7441, 0.6188, 0.8059], ["La", 0.4274, 0.8364, 0.703], ["Al", 0.4881, 0.611, 0.7426], ["O", 0.2199, 0.7106, 0.908], ["La", 0.441, 0.2346, 0.8595], ["Al", 0.6776, 0.0099, 0.8468], ["La", 0.4131, 0.2302, 0.7167], ["O", 0.3264, 0.1839, 0.6141], ["O", 0.374, 0.6445, 0.8257], ["Al", 0.2409, 0.4759, 0.7043], ["O", 0.1306, 0.3891, 0.9076], ["N", 0.6685, 0.3337, 0.6147], ["Al", 0.173, 0.9041, 0.6893], ["O", 0.2296, 0.0821, 0.6775], ["N", 0.9725, 0.9837, 0.9624], ["La", 0.1481, 0.5409, 0.7635], ["N", 0.4983, 0.5137, 0.9608], ["O", 0.2654, 0.1652, 0.7613], ["N", 0.6287, 0.5577, 0.6564], ["N", 0.3898, 0.858, 0.7837], ["La", 0.0891, 0.5131, 0.9421], ["O", 0.8293, 0.6544, 0.6116], ["O", 0.8908, 0.9975, 0.694], ["La", 0.1342, 0.6729, 0.6417], ["La", 0.3025, 0.3132, 0.9313], ["La", 0.7305, 0.5657, 0.9118], ["Al", 0.636, 0.8251, 0.8961], ["La", 0.7916, 0.2838, 0.8828], ["O", 0.5925, 0.1176, 0.8432], ["La", 0.7513, 0.5984, 0.7573], ["O", 0.1464, 0.8209, 0.9655], ["O", 0.897, 0.1379, 0.785], ["O", 0.0341, 0.8106, 0.8023], ["La", 0.3936, 0.5311, 0.6413], ["La", 0.4377, 0.1029, 0.6461], ["O", 0.4921, 0.6907, 0.9152], ["Al", 0.3434, 0.3323, 0.7817], ["O", 0.5438, 0.1359, 0.6925], ["O", 0.4016, 0.432, 0.8787], ["N", 0.3294, 0.6181, 0.7323], ["N", 0.5958, 0.1818, 0.9127], ["Al", 0.991, 0.8282, 0.9514], ["N", 0.9823, 0.7981, 0.9141], ["O", 0.1865, 0.3541, 0.78], ["Al", 0.8343, 0.3344, 0.6264], ["N", 0.9845, 0.99, 0.6168], ["O", 0.6949, 0.9952, 0.7321], ["La", 0.985, 0.9841, 0.8885]]}, "structure_after_r2scan": {"lattice_angstrom": [[9.228, 5.328, 0.0], [-9.228, 5.328, 0.0], [0.0, 0.0, 47.428]], "sites_fractional": [["Si", 0.9993, 0.4965, 0.5759], ["Si", 0.17, 0.8389, 0.5791], ["Si", 0.9944, 0.9949, 0.5815], ["Si", 0.1674, 0.3328, 0.5788], ["Si", 0.3363, 0.6751, 0.5801], ["Si", 0.3294, 0.1672, 0.5799], ["Si", 0.5031, 0.5025, 0.5699], ["Si", 0.6642, 0.8262, 0.5782], ["Si", 0.5034, 0.9999, 0.5764], ["Si", 0.6676, 0.3305, 0.5781], ["Si", 0.8387, 0.6651, 0.5771], ["Si", 0.8343, 0.1623, 0.578], ["C", 0.1668, 0.6674, 0.5655], ["C", 0.3366, 0.0045, 0.5652], ["C", 0.164, 0.1646, 0.566], ["C", 0.3345, 0.5031, 0.5657], ["C", 0.5006, 0.8327, 0.5637], ["C", 0.4993, 0.3316, 0.5654], ["C", 0.6723, 0.6659, 0.5632], ["C", 0.8314, 0.9959, 0.5653], ["C", 0.6691, 0.1669, 0.5642], ["C", 0.8328, 0.4974, 0.5637], ["C", 0.0014, 0.834, 0.5653], ["C", 0.0019, 0.3308, 0.5643], ["Si", 0.1672, 0.6676, 0.5254], ["Si", 0.3332, 0.0007, 0.5253], ["Si", 0.165, 0.165, 0.5258], ["Si", 0.333, 0.5009, 0.5244], ["Si", 0.4999, 0.8335, 0.5247], ["Si", 0.4997, 0.3322, 0.5242], ["Si", 0.6684, 0.6673, 0.5235], ["Si", 0.8331, 0.9995, 0.5255], ["Si", 0.6677, 0.1668, 0.5247], ["Si", 0.8335, 0.4996, 0.5245], ["Si", 0.0005, 0.8337, 0.5254], ["Si", 0.0002, 0.3319, 0.5248], ["C", 0.1667, 0.5, 0.5116], ["C", 0.3333, 0.8333, 0.5116], ["C", 0.1667, 1.0, 0.5116], ["C", 0.3333, 0.3333, 0.5116], ["C", 0.5, 0.6667, 0.5116], ["C", 0.5, 0.1667, 0.5116], ["C", 0.6667, 0.5, 0.5116], ["C", 0.8333, 0.8333, 0.5116], ["C", 0.6667, 1.0, 0.5116], ["C", 0.8333, 0.3333, 0.5116], ["C", 0.0, 0.6667, 0.5116], ["C", 0.0, 0.1667, 0.5116], ["Si", 0.1667, 0.5, 0.4716], ["Si", 0.3333, 0.8333, 0.4716], ["Si", 0.1667, 1.0, 0.4716], ["Si", 0.3333, 0.3333, 0.4716], ["Si", 0.5, 0.6667, 0.4716], ["Si", 0.5, 0.1667, 0.4716], ["Si", 0.6667, 0.5, 0.4716], ["Si", 0.8333, 0.8333, 0.4716], ["Si", 0.6667, 1.0, 0.4716], ["Si", 0.8333, 0.3333, 0.4716], ["Si", 0.0, 0.6667, 0.4716], ["Si", 0.0, 0.1667, 0.4716], ["C", 0.1667, 0.6667, 0.4583], ["C", 0.3333, 0.0, 0.4583], ["C", 0.1667, 0.1667, 0.4583], ["C", 0.3333, 0.5, 0.4583], ["C", 0.5, 0.8333, 0.4583], ["C", 0.5, 0.3333, 0.4583], ["C", 0.6667, 0.6667, 0.4583], ["C", 0.8333, 0.0, 0.4583], ["C", 0.6667, 0.1667, 0.4583], ["C", 0.8333, 0.5, 0.4583], ["C", 0.0, 0.8333, 0.4583], ["C", 0.0, 0.3333, 0.4583], ["Si", 0.1667, 0.6667, 0.4185], ["Si", 0.3333, 0.0, 0.4185], ["Si", 0.1667, 0.1667, 0.4185], ["Si", 0.3333, 0.5, 0.4185], ["Si", 0.5, 0.8333, 0.4185], ["Si", 0.5, 0.3333, 0.4185], ["Si", 0.6667, 0.6667, 0.4185], ["Si", 0.8333, 0.0, 0.4185], ["Si", 0.6667, 0.1667, 0.4185], ["Si", 0.8333, 0.5, 0.4185], ["Si", 0.0, 0.8333, 0.4185], ["Si", 0.0, 0.3333, 0.4185], ["C", 1.0, 0.5, 0.4054], ["C", 0.1667, 0.8333, 0.4054], ["C", 0.0, 0.0, 0.4054], ["C", 0.1667, 0.3333, 0.4054], ["C", 0.3333, 0.6667, 0.4054], ["C", 0.3333, 0.1667, 0.4054], ["C", 0.5, 0.5, 0.4054], ["C", 0.6667, 0.8333, 0.4054], ["C", 0.5, 1.0, 0.4054], ["C", 0.6667, 0.3333, 0.4054], ["C", 0.8333, 0.6667, 0.4054], ["C", 0.8333, 0.1667, 0.4054], ["Si", 1.0, 0.5, 0.3655], ["Si", 0.1667, 0.8333, 0.3655], ["Si", 0.0, 0.0, 0.3655], ["Si", 0.1667, 0.3333, 0.3655], ["Si", 0.3333, 0.6667, 0.3655], ["Si", 0.3333, 0.1667, 0.3655], ["Si", 0.5, 0.5, 0.3655], ["Si", 0.6667, 0.8333, 0.3655], ["Si", 0.5, 1.0, 0.3655], ["Si", 0.6667, 0.3333, 0.3655], ["Si", 0.8333, 0.6667, 0.3655], ["Si", 0.8333, 0.1667, 0.3655], ["C", 0.1667, 0.6667, 0.3522], ["C", 0.3333, 0.0, 0.3522], ["C", 0.1667, 0.1667, 0.3522], ["C", 0.3333, 0.5, 0.3522], ["C", 0.5, 0.8333, 0.3522], ["C", 0.5, 0.3333, 0.3522], ["C", 0.6667, 0.6667, 0.3522], ["C", 0.8333, 0.0, 0.3522], ["C", 0.6667, 0.1667, 0.3522], ["C", 0.8333, 0.5, 0.3522], ["C", 0.0, 0.8333, 0.3522], ["C", 0.0, 0.3333, 0.3522], ["H", 0.1667, 0.6667, 0.3296], ["H", 0.3333, 0.0, 0.3296], ["H", 0.1667, 0.1667, 0.3296], ["H", 0.3333, 0.5, 0.3296], ["H", 0.5, 0.8333, 0.3296], ["H", 0.5, 0.3333, 0.3296], ["H", 0.6667, 0.6667, 0.3296], ["H", 0.8333, 0.0, 0.3296], ["H", 0.6667, 0.1667, 0.3296], ["H", 0.8333, 0.5, 0.3296], ["H", 0.0, 0.8333, 0.3296], ["H", 0.0, 0.3333, 0.3296], ["Si", 0.9961, 0.4993, 0.0095], ["Si", 0.164, 0.8346, 0.0003], ["Si", 0.9975, 0.0006, 0.9983], ["Si", 0.1686, 0.3351, 0.9998], ["Si", 0.3347, 0.6655, 0.0007], ["Si", 0.3313, 0.1639, 0.9961], ["Si", 0.4995, 0.4984, 0.9966], ["Si", 0.6649, 0.833, 0.0013], ["Si", 0.4995, 0.0019, 0.0002], ["Si", 0.6653, 0.3329, 0.9996], ["Si", 0.8317, 0.667, 0.0001], ["Si", 0.8271, 0.1665, 0.9982], ["C", 0.1664, 0.6669, 0.013], ["C", 0.3315, 0.9984, 0.0128], ["C", 0.1654, 0.1666, 0.012], ["C", 0.334, 0.5, 0.0134], ["C", 0.4984, 0.8338, 0.0135], ["C", 0.4986, 0.3327, 0.0116], ["C", 0.6654, 0.6658, 0.0128], ["C", 0.8318, 0.0021, 0.0128], ["C", 0.6653, 0.1677, 0.0137], ["C", 0.83, 0.5005, 0.0141], ["C", 0.9986, 0.8341, 0.0135], ["C", 0.9973, 0.3319, 0.0129], ["Si", 0.1676, 0.6675, 0.0541], ["Si", 0.333, 0.0007, 0.0525], ["Si", 0.1673, 0.1666, 0.052], ["Si", 0.3347, 0.4996, 0.0527], ["Si", 0.5, 0.8334, 0.0531], ["Si", 0.4987, 0.3326, 0.0517], ["Si", 0.6663, 0.6663, 0.0526], ["Si", 0.8329, 0.0004, 0.0526], ["Si", 0.6657, 0.1661, 0.0529], ["Si", 0.8315, 0.4999, 0.0542], ["Si", 0.9997, 0.8347, 0.0529], ["Si", 0.9992, 0.3318, 0.0538], ["C", 0.1667, 0.5, 0.0662], ["C", 0.3333, 0.8333, 0.0662], ["C", 0.1667, 1.0, 0.0662], ["C", 0.3333, 0.3333, 0.0662], ["C", 0.5, 0.6667, 0.0662], ["C", 0.5, 0.1667, 0.0662], ["C", 0.6667, 0.5, 0.0662], ["C", 0.8333, 0.8333, 0.0662], ["C", 0.6667, 1.0, 0.0662], ["C", 0.8333, 0.3333, 0.0662], ["C", 0.0, 0.6667, 0.0662], ["C", 0.0, 0.1667, 0.0662], ["Si", 0.1667, 0.5, 0.1062], ["Si", 0.3333, 0.8333, 0.1062], ["Si", 0.1667, 1.0, 0.1062], ["Si", 0.3333, 0.3333, 0.1062], ["Si", 0.5, 0.6667, 0.1062], ["Si", 0.5, 0.1667, 0.1062], ["Si", 0.6667, 0.5, 0.1062], ["Si", 0.8333, 0.8333, 0.1062], ["Si", 0.6667, 1.0, 0.1062], ["Si", 0.8333, 0.3333, 0.1062], ["Si", 0.0, 0.6667, 0.1062], ["Si", 0.0, 0.1667, 0.1062], ["C", 0.1667, 0.6667, 0.1195], ["C", 0.3333, 0.0, 0.1195], ["C", 0.1667, 0.1667, 0.1195], ["C", 0.3333, 0.5, 0.1195], ["C", 0.5, 0.8333, 0.1195], ["C", 0.5, 0.3333, 0.1195], ["C", 0.6667, 0.6667, 0.1195], ["C", 0.8333, 0.0, 0.1195], ["C", 0.6667, 0.1667, 0.1195], ["C", 0.8333, 0.5, 0.1195], ["C", 0.0, 0.8333, 0.1195], ["C", 0.0, 0.3333, 0.1195], ["Si", 0.1667, 0.6667, 0.1593], ["Si", 0.3333, 0.0, 0.1593], ["Si", 0.1667, 0.1667, 0.1593], ["Si", 0.3333, 0.5, 0.1593], ["Si", 0.5, 0.8333, 0.1593], ["Si", 0.5, 0.3333, 0.1593], ["Si", 0.6667, 0.6667, 0.1593], ["Si", 0.8333, 0.0, 0.1593], ["Si", 0.6667, 0.1667, 0.1593], ["Si", 0.8333, 0.5, 0.1593], ["Si", 0.0, 0.8333, 0.1593], ["Si", 0.0, 0.3333, 0.1593], ["C", 1.0, 0.5, 0.1724], ["C", 0.1667, 0.8333, 0.1724], ["C", 0.0, 0.0, 0.1724], ["C", 0.1667, 0.3333, 0.1724], ["C", 0.3333, 0.6667, 0.1724], ["C", 0.3333, 0.1667, 0.1724], ["C", 0.5, 0.5, 0.1724], ["C", 0.6667, 0.8333, 0.1724], ["C", 0.5, 1.0, 0.1724], ["C", 0.6667, 0.3333, 0.1724], ["C", 0.8333, 0.6667, 0.1724], ["C", 0.8333, 0.1667, 0.1724], ["Si", 1.0, 0.5, 0.2124], ["Si", 0.1667, 0.8333, 0.2124], ["Si", 0.0, 0.0, 0.2124], ["Si", 0.1667, 0.3333, 0.2124], ["Si", 0.3333, 0.6667, 0.2124], ["Si", 0.3333, 0.1667, 0.2124], ["Si", 0.5, 0.5, 0.2124], ["Si", 0.6667, 0.8333, 0.2124], ["Si", 0.5, 1.0, 0.2124], ["Si", 0.6667, 0.3333, 0.2124], ["Si", 0.8333, 0.6667, 0.2124], ["Si", 0.8333, 0.1667, 0.2124], ["C", 0.1667, 0.6667, 0.2257], ["C", 0.3333, 0.0, 0.2257], ["C", 0.1667, 0.1667, 0.2257], ["C", 0.3333, 0.5, 0.2257], ["C", 0.5, 0.8333, 0.2257], ["C", 0.5, 0.3333, 0.2257], ["C", 0.6667, 0.6667, 0.2257], ["C", 0.8333, 0.0, 0.2257], ["C", 0.6667, 0.1667, 0.2257], ["C", 0.8333, 0.5, 0.2257], ["C", 0.0, 0.8333, 0.2257], ["C", 0.0, 0.3333, 0.2257], ["H", 0.1667, 0.6667, 0.2482], ["H", 0.3333, 0.0, 0.2482], ["H", 0.1667, 0.1667, 0.2482], ["H", 0.3333, 0.5, 0.2482], ["H", 0.5, 0.8333, 0.2482], ["H", 0.5, 0.3333, 0.2482], ["H", 0.6667, 0.6667, 0.2482], ["H", 0.8333, 0.0, 0.2482], ["H", 0.6667, 0.1667, 0.2482], ["H", 0.8333, 0.5, 0.2482], ["H", 0.0, 0.8333, 0.2482], ["H", 0.0, 0.3333, 0.2482], ["N", 0.8176, 0.1613, 0.9619], ["Al", 0.7675, 0.8688, 0.7223], ["La", 0.8669, 0.8717, 0.7997], ["O", 0.1615, 0.3483, 0.9659], ["La", 0.6724, 0.0712, 0.7839], ["O", 0.9248, 0.5238, 0.7516], ["Al", 0.8189, 0.9967, 0.9508], ["N", 0.3685, 0.4003, 0.6927], ["O", 0.1835, 0.3473, 0.6133], ["O", 0.0418, 0.9991, 0.8382], ["N", 0.6952, 0.4385, 0.8639], ["O", 0.6599, 0.4323, 0.711], ["O", 0.8818, 0.1128, 0.8592], ["Al", 0.7029, 0.4966, 0.6299], ["La", 0.3381, 0.9884, 0.9291], ["O", 0.471, 0.426, 0.7539], ["N", 0.3444, 0.691, 0.6161], ["N", 0.3252, 0.1509, 0.9608], ["Al", 0.6594, 0.1779, 0.9484], ["N", 0.6277, 0.6823, 0.7156], ["O", 0.9311, 0.5086, 0.9039], ["La", 0.9073, 0.4945, 0.7031], ["N", 0.1126, 0.7591, 0.8587], ["Al", 0.4955, 0.6742, 0.9507], ["O", 0.2342, 0.5584, 0.6727], ["N", 0.0431, 0.3459, 0.7192], ["O", 0.8375, 0.1739, 0.6126], ["O", 0.0491, 0.4256, 0.8413], ["La", 0.7933, 0.819, 0.6503], ["La", 0.0849, 0.2496, 0.8257], ["O", 0.2972, 0.8642, 0.6695], ["O", 0.01, 0.728, 0.683], ["Al", 0.4942, 0.7554, 0.7976], ["O", 0.7286, 0.7391, 0.8785], ["O", 0.5788, 0.8977, 0.8717], ["O", 0.3832, 0.3336, 0.8163], ["O", 0.1822, 0.8545, 0.6129], ["La", 0.9107, 0.555, 0.8322], ["O", 0.2515, 0.904, 0.7242], ["Al", 0.5273, 0.8512, 0.6281], ["O", 0.5571, 0.6821, 0.7733], ["N", 0.5969, 0.9015, 0.6641], ["Al", 0.1299, 0.8989, 0.8346], ["O", 0.859, 0.3529, 0.6619], ["O", 0.5119, 0.0165, 0.9657], ["O", 0.7868, 0.9614, 0.915], ["O", 0.8856, 0.8722, 0.7495], ["O", 0.3115, 0.0241, 0.8268], ["O", 0.6908, 0.3386, 0.9658], ["Al", 0.5766, 0.523, 0.693], ["La", 0.1219, 0.1548, 0.6458], ["La", 0.5805, 0.5779, 0.8389], ["La", 0.2664, 0.5497, 0.8764], ["La", 0.7624, 0.1197, 0.6872], ["N", 0.6662, 0.8872, 0.8153], ["La", 0.3934, 0.8739, 0.8409], ["O", 0.2566, 0.1101, 0.8965], ["La", 0.2477, 0.9295, 0.7728], ["N", 0.6414, 0.7886, 0.6126], ["La", 0.0369, 0.1496, 0.7431], ["O", 0.3382, 0.67, 0.9659], ["O", 0.6551, 0.8336, 0.9658], ["O", 0.5162, 0.996, 0.611], ["Al", 0.0663, 0.6978, 0.8951], ["O", 0.8438, 0.6611, 0.9658], ["O", 0.9822, 0.478, 0.6103], ["N", 0.758, 0.6124, 0.8063], ["La", 0.4364, 0.8333, 0.7053], ["Al", 0.4762, 0.5934, 0.7418], ["O", 0.218, 0.6954, 0.9099], ["La", 0.4385, 0.2364, 0.8607], ["Al", 0.7097, 0.0043, 0.8456], ["La", 0.4121, 0.2215, 0.7163], ["O", 0.3321, 0.1835, 0.6146], ["O", 0.3833, 0.6478, 0.8263], ["Al", 0.2327, 0.4605, 0.7034], ["O", 0.1313, 0.3834, 0.9088], ["N", 0.6711, 0.3292, 0.6148], ["Al", 0.1725, 0.8879, 0.6909], ["O", 0.2253, 0.0661, 0.6795], ["N", 0.9722, 0.9771, 0.9625], ["La", 0.1354, 0.5182, 0.7632], ["N", 0.4976, 0.5116, 0.9609], ["O", 0.2677, 0.1539, 0.7612], ["N", 0.6264, 0.5509, 0.656], ["N", 0.4267, 0.8769, 0.7859], ["La", 0.0833, 0.4964, 0.9424], ["O", 0.8308, 0.6505, 0.6119], ["O", 0.8873, 0.9839, 0.6942], ["La", 0.1334, 0.6658, 0.6421], ["La", 0.3076, 0.3141, 0.9317], ["La", 0.7327, 0.5573, 0.9107], ["Al", 0.6434, 0.8221, 0.8961], ["La", 0.7885, 0.2695, 0.8821], ["O", 0.64, 0.1202, 0.8353], ["La", 0.7399, 0.5837, 0.758], ["O", 0.1462, 0.8186, 0.9658], ["O", 0.9147, 0.1271, 0.7865], ["O", 0.0611, 0.7997, 0.8027], ["La", 0.3877, 0.5237, 0.6415], ["La", 0.4354, 0.0872, 0.647], ["O", 0.4964, 0.6888, 0.9145], ["Al", 0.3442, 0.323, 0.7804], ["O", 0.5427, 0.1239, 0.6933], ["O", 0.3926, 0.4213, 0.8761], ["N", 0.3177, 0.6034, 0.7315], ["N", 0.595, 0.176, 0.9124], ["Al", 0.9897, 0.8215, 0.9513], ["N", 0.9854, 0.7886, 0.9141], ["O", 0.1904, 0.3466, 0.7785], ["Al", 0.8357, 0.3238, 0.6261], ["N", 0.9827, 0.9875, 0.6172], ["O", 0.6975, 0.9877, 0.7323], ["La", 0.9921, 0.9788, 0.8886]]}, "definitions": "The barrier for holes is the channel's valence edge less the insulator's, and that for electrons is the insulator's conduction edge less the channel's. By our own rule, the glass's valence edge passes over one filled level for every 20 anions, which in oxides usually puts it 0.2 to 0.7 eV under the highest, and with nitrogen can put it further. Its conduction edge passes over up to as many empty levels that are spread over fewer than ten atoms.", "run_times": ["r²SCAN and HSE06 on the channel's crystal (8 atoms): 8 s on 16 vCPUs (Intel Xeon).", "melt, quench and vibrations of the glass with PET-MAD, 6 runs (104 atoms): 1,958 to 2,063 s each on 4 vCPUs (AMD EPYC).", "r²SCAN relaxation of the glass in the DFT code, 6 runs (104 atoms): 198 to 858 s each on 16 vCPUs (AMD EPYC, Intel Xeon).", "levels of the glass in the DFT code, once with HSE06 and twice with dielectric-dependent PBE0, 6 runs (104 atoms): 335 to 653 s each on 16 vCPUs (AMD EPYC, Intel Xeon).", "melt and quench of the insulator on the channel with PET-MAD, 10 runs (282 atoms): 725 to 1,823 s each on 16 vCPUs (AMD EPYC, Intel Xeon).", "r²SCAN relaxation of the stack in the DFT code, 10 runs (378 atoms): 339 to 571 s each on 16 vCPUs (AMD EPYC, Intel Xeon)."]}